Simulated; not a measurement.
{"formula": "Zr2GeTe", "space_group": "R3m", "property": "relaxed structure and formation energy", "method": {"name": "r²SCAN", "program": "dft", "known_error": "On compounds other than oxides and halides in our tests, it missed measured formation enthalpies by 0.06 eV per atom and volumes by 1.6% on average. Its competing phases and elements may have used any of our builds. Put on one zero, their energies agreed within 0.13 meV per atom in nine of ten, but about one magnetic run in fifty ended in another state."}, "notes": ["A learned potential took the relaxation's first steps, and DFT finished it. No distortion of lower symmetry was looked for, except any that an order of spins or orbitals brings, so the crystal may be unstable against one.", "The values with spin–orbit coupling rest on a further run, with no atom moved. All the others leave it out.", "The hull is built from a list of measured and predicted phases of these elements, in the same method. Most of those were relaxed by a learned potential and then loosely by DFT, which in a few left the potential's cell as it was.", "In our tests the cohesive energies of 22 transition metals missed by 0.4 eV per atom on average, and a compound carries its elements' errors in proportion.", "The states at the Fermi level are averaged over about 0.1 eV.", "A label such as Zr1 counts that element's sites, in the structure's order.", "Our list of phases has no other structure of this formula, so none was compared."], "structure": {"cell": {"a": 3.899, "c": 20.661}, "sites": [["Zr", "3a", 0, 0, 0], ["Zr", "3a", 0, 0, 0.1923], ["Ge", "3a", 0, 0, 0.5944], ["Te", "3a", 0, 0, 0.7632]], "relaxed_in": "r²SCAN", "before_relaxation": {"source": "a calculated one from the Alexandria database", "space_group": "R3m", "cell": {"a": 3.904, "c": 20.746}, "sites": [["Zr", "3a", 0, 0, 0], ["Zr", "3a", 0, 0, 0.1913], ["Ge", "3a", 0, 0, 0.5942], ["Te", "3a", 0, 0, 0.7625]]}}, "values": {"formation_energy_eV_per_atom": -0.967, "energy_above_hull_meV_per_atom": 24, "cohesive_energy_eV_per_atom": 5.35, "band_gap_eV": 0.0, "states_at_fermi_level_per_eV_per_atom": 0.1, "unenhanced_sommerfeld_coefficient_mJ_per_K2_per_mol_of_atoms": 0.24, "density_g_per_cm3": 7.01, "volume_Å3_per_atom": 22.67, "magnetic_order": "none", "formation_energy_with_spin_orbit_eV_per_atom": -0.964, "band_gap_with_spin_orbit_eV": 0.0, "states_at_fermi_level_with_spin_orbit_per_eV_per_atom": 0.09, "dimensions_of_bonding": 3, "is_polar": true, "nearest_neighbours_Å": {"Zr–Ge": 2.66, "Zr–Te": 3.0}, "neighbours": {"Zr1": "3 Ge at 2.70 Å and 3 Te at 3.01 Å", "Zr2": "3 Ge at 2.66 Å and 3 Te at 3.00 Å", "Ge": "6 Zr (3 at 2.66 and 3 at 2.70 Å) [octahedron, angles 87 to 94°]", "Te": "6 Zr (3 at 3.00 and 3 at 3.01 Å) [TeZr₆ trigonal prism]"}, "shortest_distances_of_other_pairs_Å": {"Zr–Zr": 3.68, "Ge–Ge": 3.9}, "lowest_mixture_of_other_formulas": [{"formula": "Zr5Ge4", "space_group": "P4_12_12", "share_of_atoms": 0.562, "formation_energy_eV_per_atom": -0.921, "structure_is_from": "the Materials Project"}, {"formula": "Zr3Te4", "space_group": "P6_3/m", "share_of_atoms": 0.438, "formation_energy_eV_per_atom": -1.082, "structure_is_by_analogy": true}], "energy_above_that_mixture_meV_per_atom": 24}, "notes_on_the_results": {"notes": ["Through its 3 Te, each Zr shares a face with 1 Zr, and corners with 12 Zr (Zr–Te–Zr 81 to 136°). That count leaves out Ge.", "The formation energy is relative to ω-Zr (lower in r²SCAN than its usual form), diamond Ge and trigonal Te.", "The relaxed crystal is itself among the listed phases, one from Alexandria.", "No lower state came from starting with parallel spins.", "It has no gap, as the valence and conduction bands overlap, by at least 0.21 eV.", "With spin–orbit coupling it has no gap, as the valence and conduction bands overlap by at least 0.20 eV. Without it there is none, as they overlap by at least 0.21 eV. The two overlaps come from different k-points, so a change in them needn't all be the coupling's."]}, "run_times": {"relaxation_and_ground_state": ["The learned potential PET-MAD, first guess at the structure, which DFT may not use (4 atoms): 13 s on 4 vCPUs (AMD EPYC).", "r²SCAN single point, 4 runs (4 atoms): from 4 s (108 k-points, spin-polarised) to 11 s (432 k-points, spin-polarised, light settings) on 4 vCPUs (Intel Xeon), summing to 30 s.", "r²SCAN relaxation (4 atoms, 500 k-points, 5 steps): 11 s on 4 vCPUs (Intel Xeon Platinum 8488C).", "r²SCAN relaxation (4 atoms, 2,916 k-points, 5 steps): 16 s on 16 vCPUs (AMD EPYC).", "r²SCAN single point with band energies, 4 runs (4 atoms, 500 k-points): from 9 s (bands at 15 k-points) to 33 s (bands at 266 k-points) on 4 vCPUs, summing to 74 s.", "r²SCAN single point with density of states (4 atoms, 1,728 k-points): 14 s on 4 vCPUs (AMD EPYC 9R45).", "r²SCAN+SOC single point with density of states (4 atoms, 1,728 k-points): 4 s on one H100 GPU.", "r²SCAN+SOC single point with band energies (4 atoms, 1,728 k-points, bands at 11 k-points): 39 s on 4 vCPUs (Intel Xeon 6975P-C).", "Together these used 16 vCPU-minutes and 4 s of an H100."]}}